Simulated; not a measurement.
{"formula": "SiO2", "space_group": "P6_322", "property": "electric field gradients and quadrupole couplings", "method": {"name": "r²SCAN", "program": "dft", "known_error": "In our tests on 74 crystals, 83 quadrupole couplings of various elements lay typically 10% from the measured ones, and within 25% four times in five, though small ones can be far off."}, "notes": ["The gradients are for atoms at rest. Vzz is the tensor's principal value of largest size. A coupling is the size of eQVzz/h, for the isotope's tabulated quadrupole moment Q (Stone, IAEA, INDC(NDS)-0833, 2021). A site's number counts its element's sites in the structure's order.", "The remaining notes are on the crystal's structure and ground state.", "The gap in r²SCAN is typically 20 to 30% too narrow, by our tests."], "caution": "The crystal's structure or ground state is in some doubt; see the notes after the results.", "values": {"sites": {"Si": {"Vzz_1e21_V_per_m2": -0.072, "asymmetry": 0.0}, "O1": {"Vzz_1e21_V_per_m2": 10.1, "asymmetry": 0.0, "Vzz_axis": "along c (towards a neighbouring Si)", "isotope": "17O", "quadrupole_coupling_size_MHz": 6.26, "highest_NQR_line_MHz": 1.88}, "O2": {"Vzz_1e21_V_per_m2": 9.36, "asymmetry": 0.15, "Vzz_axis": "at 16° to its shortest bond (to Si)", "isotope": "17O", "quadrupole_coupling_size_MHz": 5.8, "highest_NQR_line_MHz": 1.73}}}, "structure": {"cell": {"a": 5.035, "c": 8.565}, "sites": [["Si", "4f", "1/3", "2/3", 0.063], ["O", "2c", "1/3", "2/3", 0.25], ["O", "6g", 0.4129, 0, 0]], "relaxed_in": "r²SCAN", "starting_structure": "a calculated one from the Materials Project"}, "ground_state": {"method": "r²SCAN", "program": "dft", "energy_above_hull_meV_per_atom": 13, "magnetic_order": "none"}, "notes_on_the_results": {"notes": ["By Löwdin's projections, O1's p orbital along the axis of Vzz holds 1.60 electrons, and the two across it 1.83 each on average; O2's p orbital along the axis of Vzz holds 1.59 electrons, and the two across it 1.82 each on average. These counts move charge from anions to cations, so they compare only between sites with like neighbours, and to about 0.03 electron. In our tests such counts followed large changes of a gradient, but not always those of about 10%.", "The remaining notes are on the crystal's structure and ground state.", "The crystal lies 13 meV per atom above another structure of this formula, a measured one (COD 9005017) in space group P3_221."]}, "run_times": {"this_property": ["r²SCAN single point with electric field gradients (12 atoms, 320 k-points): 6 s on 4 vCPUs (AMD EPYC).", "r²SCAN single point (12 atoms, 320 k-points): 7 s on 4 vCPUs (AMD EPYC).", "Together these used 52 vCPU-seconds."]}}